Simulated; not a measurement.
{"formula": "Tl2TeCl6", "space_group": "Fm-3m", "property": "orbital make-up of the electronic states", "method": {"name": "r²SCAN+rVV10, with Löwdin's projections of the states", "program": "our DFT code", "known_error": "In our tests on 61 crystals, our DFT code and VASP agreed within 0.05 eV on a centre and 1 point on a share nine times in ten, but another choice of orbitals often changes a share by 10 to 60% of itself, and typically moves a centre by 0.1 eV, or by 0.3 for an early metal's d and 0.7 for a metal's p."}, "notes": ["Our DFT code projects the states on free atoms' orbitals, made orthogonal by Löwdin's method, and our own script averages over energy, so counts and shares are approximate.", "A shell's centre is the mean energy of the middle 80% of its filled states, over all its element's atoms, and its marks are the means around their 10% and 90% points. Its count includes its share of the bonds, so a formally empty shell has one too.", "Energies are from the valence-band top, and states are counted down to −17 eV. A shell may have gaps between its marks, so its centre is a mean and needn't be a level. Weight in a distant band can pull a mark far out, and the centre too.", "The shares of the highest filled and the lowest empty state are means over any states that are degenerate with them. Those within 0.3 eV can differ, since a flatter band nearby can outweigh that state.", "The rest of the states lies in shells that aren't named, such as most elements' outer s, or in no orbital, as between the atoms.", "These states are calculated without spin–orbit coupling, which would split Te 5p and Tl 6p.", "The remaining notes are on the crystal's structure and ground state.", "Without spin–orbit coupling, the gap in r²SCAN+rVV10 of a halide of Tl or Pb is typically about 10% too narrow."], "structure": {"cell": {"a": 10.003}, "sites": [["Tl", "8c", 0.25, 0.25, 0.25], ["Te", "4a", 0, 0, 0], ["Cl", "24e", 0.2537, 0, 0]], "relaxed_in": "r²SCAN+rVV10", "starting_structure": "a measured one from the Crystallography Open Database"}, "values": {"filled_shells": {"Tl 6s": {"electrons_per_atom": 2.0, "centre_eV": -3.62, "lower_mark_eV": -4.7, "upper_mark_eV": -1.5}, "Tl 6p": {"electrons_per_atom": 0.7, "centre_eV": null, "lower_mark_eV": null, "upper_mark_eV": -1.9}, "Te 5s": {"electrons_per_atom": 2.0, "centre_eV": -10.5, "lower_mark_eV": -16.1, "upper_mark_eV": -0.3}, "Te 5p": {"electrons_per_atom": 2.6, "centre_eV": null, "lower_mark_eV": null, "upper_mark_eV": -4.5}, "Cl 3p": {"electrons_per_atom": 5.4, "centre_eV": -2.33, "lower_mark_eV": -4.8, "upper_mark_eV": -1.2}}, "shares_within_0.3_eV_of_the_valence_band_top_percent": {"Cl 3p": 80, "Te 5s": 18, "Tl 6s": 1, "the rest": 1}, "shares_within_0.3_eV_of_the_conduction_band_bottom_percent": {"Te 5p": 54, "Cl 3p": 34, "Tl 6p": 2, "the rest": 10}, "shares_of_the_highest_filled_state_percent": {"Cl 3p": 81, "Te 5s": 19, "the rest": 1}, "shares_of_the_lowest_empty_state_percent": {"Te 5p": 55, "Cl 3p": 32, "Tl 6p": 2, "the rest": 12}}, "ground_state": {"method": "r²SCAN+rVV10", "program": "our DFT code", "energy_above_hull_meV_per_atom": 0, "magnetic_order": "none"}, "notes_on_the_results": {"notes": ["Part of Tl 6p lies far down, among the s bands, which pull its lower mark down to −15.5 eV, and can pull its centre too, which comes out at −5.50 eV, so neither is given as a value.", "Part of Te 5p lies far down, among the s bands, which pull its lower mark down to −14.9 eV, and can pull its centre too, which comes out at −6.13 eV, so neither is given as a value."]}, "run_times": {"this_property": ["Our DFT code, r²SCAN+rVV10 single point with density of states (9 atoms, 5×5×5 k-mesh, 10×10×10 k-mesh for the density of states): 9 s on 16 vCPUs (AMD EPYC)."]}}